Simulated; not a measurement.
{"formula": "YAu2Ga2", "space_group": "P4/nmm", "property": "optical response and colour of a metal", "method": {"name": "r²SCAN", "program": "dft", "known_error": "In our tests on 21 metals, its reflectance near 633 nm missed the measured one by 4 percentage points in the median, but by 19 to 28 in copper, TiN and AuAl₂, and in an earlier test by 38 in VN."}, "notes": ["The spectrum is that of independent particles, without local fields or spin–orbit coupling. The free electrons' damping isn't calculated, but taken as 0.1 eV. The transitions between bands are smeared by 0.1 eV, and their lifetimes, which would smooth peaks and dips, are left out.", "A reflectance is a flat surface's at normal incidence, and the colour is that of its mirror reflection in daylight. They and ε are means over polarisations. The film is free-standing and has that mean ε, and the sunlight is AM1.5G. The sphere is far smaller than the wavelength, and a value for a range is a mean over photon energy. The dip is the lowest clear local minimum from 390 to 750 nm, and its place is only rough.", "r²SCAN puts the filled d bands of Au too high, so any transitions from them begin too low, in a true metal by some tenths of an eV.", "The lowest plasmon is taken as the first energy at which ε₁ rises through zero with an ε₂ under 2, or under 5 if that zero is sharp. The strongest peak of energy loss can lie far higher. Over 8 eV ε₁ often grazes zero, so the plasmon can be many eV wide, and another zero could have counted. Its energy hasn't been tested against measurement."], "values": {"unscreened_plasma_energy_of_free_electrons_eV": 5.71, "least_unscreened_plasma_energy_over_polarisations_eV": 5.35, "polarisation_of_plasmon_and_onset": "none, as they are those of the mean ε", "lowest_plasmon_eV": 11.79, "interband_onset_eV": null, "reflectance_percent": {"450 nm": 45, "550 nm": 55, "633 nm": 60, "650 nm": 62}, "permittivity_at_633_nm": {"ε1": -6.3, "ε2": 15}, "dip_in_reflectance": {"wavelength_nm": 420, "reflectance_percent": 44}, "interband_ε2": {"0.5 eV": 50, "0.75 eV": 37, "1 eV": 22, "1.25 eV": 16, "1.5 eV": 20, "2 eV": 14, "3 eV": 11, "5 eV": 6.8}, "plasmonic_quality_−ε1/ε2_at_633_nm": 0.43, "colour_CIELAB": {"L*": 79, "a*": 0, "b*": 9, "C*": 9}, "sunlight_absorbed_by_an_opaque_piece_percent": 37, "daylight_through_a_10_nm_film_percent": 31, "width_of_hyperbolic_range_eV": 0.0, "absorption_of_a_small_sphere_in_water_um2_per_um3": {"400 to 700 nm": 21, "700 to 1350 nm": 5.7}, "mean_interband_ε2_from_800_to_2500_nm": 27}, "structure": {"origin_choice": 2, "cell": {"a": 4.285, "c": 10.658}, "sites": [["Y", "2c", 0.25, 0.25, 0.2468], ["Au", "2a", 0.75, 0.25, 0], ["Au", "2c", 0.25, 0.25, 0.6349], ["Ga", "2b", 0.75, 0.25, 0.5], ["Ga", "2c", 0.25, 0.25, 0.8654]], "relaxed_in": "r²SCAN", "starting_structure": "a calculated one from the Open Quantum Materials Database"}, "ground_state": {"method": "r²SCAN", "program": "dft", "energy_above_hull_meV_per_atom": 0, "magnetic_order": "none"}, "notes_on_the_results": {"notes": ["The free electrons' plasma energy is 5.71 eV (5.9 across c and 5.3 along c). The mean ε₁ first rises through zero at 3.00 eV, but with an ε₂ of 11 that is too damped to count as a plasmon. The lowest zero that is sharp, or has little loss, is the plasmon at 11.79 eV.", "The mean ε₂ of the transitions between bands is already over 1 at 0.3 eV, the lowest energy that is looked at, so no onset is given. A clear window, in which it stays under 1 just above the plasmon, is looked for only where the plasmon lies under 5 eV.", "At 633 nm, depending on the polarisation, it reflects 59% across c and 64% along c, a contrast of 5 points.", "The absorption of a small sphere of it in water has no strong, clear peak between 0.5 and 5 eV, but rises to 77 μm² per μm³ by 5 eV. The sphere's plasmon needs ε₁ near −3.5 and a small ε₂.", "From 2.43 eV to 3.19 eV, ε₁ is negative for one polarisation and positive for another. But to count as hyperbolic it has to be larger in size than ε₂ in both, and no such range is 0.05 eV wide. Within that stretch it comes nearest at 2.85 eV, where ε is −1.3 + 10i across c and 1.4 + 11i along c."]}, "run_times": {"this_property": ["r²SCAN single point with independent-particle optics (10 atoms, 294 k-points, 147-point k-mesh for the optics, 145 bands, k·p interpolation between the k-points): 86 s on 4 vCPUs (AMD EPYC)."]}}